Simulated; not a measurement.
{"formula": "Na2CdF4", "space_group": "Pbam", "property": "refractive index and optical absorption", "method": {"name": "r²SCAN by independent particles, moved to HSE06's gap, without excitons, local fields, phonons or spin–orbit coupling", "program": "dft", "known_error": "In our tests on 54 crystals with direct gaps over 1.2 eV, it missed the refractive index measured below the gap by 3% on average, while Abbe numbers were about a quarter too high, and absorption near the edge was often only half the measured."}, "notes": ["The onsets rest on HSE06's gap, which is too narrow in such halides, and leave out excitons, which lower a real edge and so take back part of that error. In our tests on five, that gap lay from 1.5 eV under the measured edge of absorption to 0.3 above it.", "The remaining notes are on the crystal's structure and ground state.", "The gap of a halide in r²SCAN is typically 25 to 35% too narrow, by our tests."], "values": {"refractive_index_at_long_wavelengths": 1.43, "electronic_permittivity": 2.05, "refractive_index_at_589_nm": 1.44, "refractive_index_at_589_nm_by_polarisation": {"along a": 1.43, "along b": 1.44, "along c": 1.45}, "birefringence_at_long_wavelengths": 0.01, "birefringence_at_589_nm": 0.011, "abbe_number": 74, "onset_of_direct_absorption_at_1_per_μm_eV": 6.8, "onset_above_band_gap_eV": 0.7, "onset_of_direct_absorption_at_10_per_μm_eV": 7.39, "direct_absorption_at_589_nm_per_μm": 0, "efficiency_of_an_ideal_solar_cell_0.5_μm_thick_by_direct_absorption_percent": 0.0}, "structure": {"cell": {"a": 5.715, "b": 9.761, "c": 3.367}, "sites": [["Na", "4g", 0.0652, 0.3187, 0], ["Cd", "2b", 0, 0, 0.5], ["F", "4g", 0.2502, 0.54, 0], ["F", "4h", 0.1512, 0.7924, 0.5]], "relaxed_in": "r²SCAN", "starting_structure": "a calculated one, made by putting other elements into a structure from the Materials Project or the Crystallography Open Database and relaxing it with the learned potential PET-OMat"}, "ground_state": {"method": "r²SCAN", "program": "dft", "energy_above_hull_meV_per_atom": 15, "magnetic_order": "none"}, "notes_on_the_results": {"notes": ["Every transition is moved up by 1.39 eV, which makes the least direct gap 6.19 eV, as in HSE06. The band gap in HSE06 is 6.09 eV, and without phonons nothing is absorbed between the two.", "The transition across r²SCAN's least direct gap, at Γ, is forbidden or nearly so: its Kane energy 2|p|²/m is under 0.01 eV. The first transition at that point whose mean Kane energy is 1 eV or more lies 0.84 eV higher.", "Direct absorption that is under 1 per μm, but can still matter in a thick piece, begins at the least direct gap of 6.19 eV.", "The polarisations' onsets lie close together: their spread, from where one reaches 1 per μm to where all do, is 0.06 eV.", "Up to 13 eV, the mean ε₂, smoothed by 0.1 eV, has peaks of 1.0 at 8.8 eV and 1.1 at 12.4 eV."]}, "run_times": {"this_property": ["HSE06 single point with band energies (14 atoms, 30 k-points, bands at 7 k-points): 10 s on 16 vCPUs (AMD EPYC).", "r²SCAN single point with independent-particle optics (14 atoms, 135 k-points, 108 bands, k·p interpolation between the k-points): 75 s on 4 vCPUs (Intel Xeon).", "r²SCAN single point with independent-particle optics (14 atoms, 135 k-points, 1 k-point for the optics, 27 empty bands): 20 s on 4 vCPUs (Intel Xeon).", "Together these used 9.0 vCPU-minutes."]}}